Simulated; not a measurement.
{"case": "Cl as an interstitial at the interface of Si₀.₇₅Ge₀.₂₅ on Si(110)", "method": "The results below are calculated by density functional theory, and not measured. Each follows the name of its functional. The learned potential PET-MAD relaxed 256 starting structures. From its lowest, the roomiest holes and displacements of the best, r²SCAN in our DFT code (PAW, 500 eV, Gaussian smearing of 0.1 eV) relaxed 46 to 0.02 eV/Å on a shifted 3×3 k-mesh, and gave the listed sites' values on 7×7. The cell keeps the clean superlattice's size. HSE06, also in our DFT code, ran on the whole cell at r²SCAN's structures. Its value is its difference from r²SCAN on 3×3, added to r²SCAN's. Taking that on 2×2 instead moves the energies and shifts that are given by up to 0.01 eV. Band edges are the bulk crystal's in the same functional, placed in the cell by the potential at its atoms. For the lower density, only each region's lowest site, and any undistorted rival of a distorted one, were relaxed again by r²SCAN in a wider cell, with spin where they had it and values on 3×4. The meshes leave a change of under about 0.03 eV between the densities unresolved. A site has spin only where a moment is given. Nothing has spin–orbit coupling.", "check_against_measurements": "Eight partition energies, of B, P and As between Si or Ge and SiGe and of Be and Zn at junctions on GaAs and InP, were compared with values worked out from measured concentrations, after scaling to the measured alloy where that differed. r²SCAN had the preferred side right in all eight and missed them by 0.05 eV (root mean square), and HSE06 by 0.07 eV, against 0.12 eV for guessing no preference. Arsenic was tested only against Ge, and the values on Si are means over two ordered alloys, of which that with 25% Ge gave P no preference. No measurement tested the segregation energies to the interface itself, the shifts, the offsets, any interstitial, any other dopant or host, or any other sort of junction.", "numerical_checks": "In 13 cases at such junctions, r²SCAN single points in VASP came within 0.02 eV of our DFT code's for one segregation energy each and any shift, and a finer k-mesh moved those by up to 0.02 eV. A longer search found no lower site for that energy. In eight more, with Li, Na, Cu, Br, Tl, Pb, Sc and Cd, r²SCAN in VASP came within 0.03 eV.", "limits": "This is one ordered interface at 0 K, with one dopant atom in each cell. It has no steps, dislocations, vacancies, clusters or second phases, which can dominate a real sample, and nothing tests whether so much of the dopant would dissolve.", "interface": "Calculated figures here are r²SCAN's, unless another method is named. The cell is a coherent (110) superlattice of 27 Å of Si and 27 Å of Si₀.₇₅Ge₀.₂₅, in the diamond structure, at r²SCAN's lattice constant of Si (a = 5.444 Å). The Si₀.₇₅Ge₀.₂₅ is compressed by 0.9% in the plane. The Si₀.₇₅Ge₀.₂₅ is an ordered stand-in for the random alloy, in which every atom has one Ge and three Si neighbours. The atoms and the period were relaxed in r²SCAN from the ideal lattice's sites. No intermixed or stepped interface was tried, and there are no dislocations.", "definitions": "The segregation energy is that of the cell with Cl on the lowest site found at the interface, less that with it on the lowest found in one side's interior, both as an interstitial. It is negative where the dopant prefers the interface, which reaches from about 3.9 Å under the boundary to 3.9 Å over it. The boundary is the height at which Si, below, meets Si₀.₇₅Ge₀.₂₅. The energies in sites count from that lowest site at the interface. Every cell is neutral and has one dopant, so in an interior too the dopants form a sheet. Its carriers can pass to the other side, 1 to 2 nm away, so that reference isn't a bulk crystal's at a set Fermi level. The shift is the rise that the dopant gives to the bands of Si₀.₇₅Ge₀.₂₅ against those of Si, from the electrostatic potential at each side's deep atoms, followed along its slope to the boundary. Only one of the cell's two interfaces is doped. An offset is the edge of Si₀.₇₅Ge₀.₂₅ less that of Si. Cl was also tried in place of Ge or Si, with DFT only where the potential put that near the lowest. Sites that replace different atoms are compared at the chemical potentials that the crystals Si and Si₃Ge set.", "warnings": ["The alloy is one ordered arrangement. In r²SCAN two such alloys on Si departed from a steady trend with Ge by about 0.1 eV in the conduction offset and 0.06 eV in donors' energies, so smaller values needn't have a random alloy's sign."], "dopant_density_in_1e14_per_cm2": 1.19, "segregation_energy_eV": {"from the interior of Si": {"r2SCAN": -0.1, "HSE06": -0.11}, "from the interior of Si₀.₇₅Ge₀.₂₅": {"r2SCAN": -0.02, "HSE06": -0.03}}, "band_offset_shift_eV": {"r2SCAN": null, "HSE06": null}, "lowest_site_at_the_interface": {"relaxed_in": "r2SCAN", "place": "the interface", "sort": "as an interstitial", "height_over_the_boundary_A": 1.5, "neighbours": "2 Si at 2.16 Å", "largest_move_of_another_atom_A": 0.8}, "partition_energy_eV": {"inside Si₀.₇₅Ge₀.₂₅ less inside Si": {"r2SCAN": -0.08, "HSE06": -0.08}}, "band_offsets_eV": {"r2SCAN": {"clean": {"valence": 0.18, "conduction": -0.09}}, "HSE06": {"clean": {"valence": 0.2, "conduction": -0.09}}}, "at_a_lower_density_in_r2SCAN": {"dopant_density_in_1e14_per_cm2": 0.6, "segregation_energy_eV": {"from the interior of Si": -0.14, "from the interior of Si₀.₇₅Ge₀.₂₅": -0.01}, "band_offset_shift_eV": null, "neighbours_at_the_interface": "2 Si at 2.15 to 2.16 Å"}, "sites": [{"relaxed_in": "r2SCAN", "place": "the interior of Si", "sort": "as an interstitial", "height_over_the_boundary_A": -15.4, "neighbours": "2 Si at 2.16 Å", "largest_move_of_another_atom_A": 0.8, "counts_as_the_interface": false, "energy_eV": {"r2SCAN": 0.1, "HSE06": 0.11}}, {"relaxed_in": "r2SCAN", "place": "the interior of Si", "sort": "as an interstitial", "height_over_the_boundary_A": -15.0, "neighbours": "2 Si at 2.16 Å", "largest_move_of_another_atom_A": 0.8, "counts_as_the_interface": false, "energy_eV": {"r2SCAN": 0.11}}, {"relaxed_in": "r2SCAN", "place": "the interface", "sort": "as an interstitial", "height_over_the_boundary_A": 0.4, "neighbours": "2 Si at 2.15 to 2.17 Å", "largest_move_of_another_atom_A": 0.8, "counts_as_the_interface": true, "energy_eV": {"r2SCAN": 0.01}, "band_offset_shift_eV": {"r2SCAN": null}}, {"relaxed_in": "r2SCAN", "place": "the interface", "sort": "as an interstitial", "height_over_the_boundary_A": 1.5, "neighbours": "2 Si at 2.15 to 2.16 Å", "largest_move_of_another_atom_A": 0.8, "counts_as_the_interface": true, "energy_eV": {"r2SCAN": 0.0, "HSE06": 0.0}, "band_offset_shift_eV": {"r2SCAN": null, "HSE06": null}}, {"relaxed_in": "r2SCAN", "place": "the interface", "sort": "as an interstitial", "height_over_the_boundary_A": 1.5, "neighbours": "2 Si at 2.16 Å", "largest_move_of_another_atom_A": 0.8, "counts_as_the_interface": true, "energy_eV": {"r2SCAN": 0.0, "HSE06": 0.0}, "band_offset_shift_eV": {"r2SCAN": null, "HSE06": null}}, {"relaxed_in": "r2SCAN", "place": "the interface", "sort": "as an interstitial", "height_over_the_boundary_A": 1.9, "neighbours": "2 Si at 2.15 to 2.17 Å", "largest_move_of_another_atom_A": 0.8, "counts_as_the_interface": true, "energy_eV": {"r2SCAN": 0.0}, "band_offset_shift_eV": {"r2SCAN": null}}, {"relaxed_in": "r2SCAN", "place": "the interior of Si₀.₇₅Ge₀.₂₅", "sort": "as an interstitial", "height_over_the_boundary_A": 11.3, "neighbours": "2 Si at 2.15 to 2.16 Å", "largest_move_of_another_atom_A": 0.8, "counts_as_the_interface": false, "energy_eV": {"r2SCAN": 0.02, "HSE06": 0.03}}, {"relaxed_in": "r2SCAN", "place": "the interior of Si₀.₇₅Ge₀.₂₅", "sort": "as an interstitial", "height_over_the_boundary_A": 13.2, "neighbours": "2 Si at 2.16 Å", "largest_move_of_another_atom_A": 0.8, "counts_as_the_interface": false, "energy_eV": {"r2SCAN": 0.04}}], "change_in_an_electrons_potential_energy": {"about": "In r²SCAN, with the dopant on that lowest site: the median over the other atoms in slices of 4 Å, against the deep atoms of Si.", "height_over_the_boundary_A": [-25, -21, -17, -13, -10, -6, -2, 2, 6, 10, 14, 18, 21, 25], "eV": [0.04, 0.03, 0.03, 0.01, -0.02, -0.08, -0.21, -0.38, -0.22, -0.11, -0.04, 0.0, 0.02, 0.03]}, "why_null": ["For r²SCAN's shift, HSE06's shift, the lower density's shift and a shift in sites: the doped cell has a partly filled band or bent bands, so that the shift depends on where it's read."], "structures": {"about": "Cartesian positions in Å, both relaxed in r²SCAN. The doped one has the lowest site at the interface, and began from PET-MAD's relaxed structure. Atoms count from 1.", "cell": [[9.4299, 0.0, 0.0], [3.1433, 8.8906, 0.0], [0.0, 0.0, 54.2579]], "boundary_z": 26.69, "clean": ["Si -0.015 0.019 0.723", "Si 6.272 4.464 0.723", "Si 7.082 6.674 0.694", "Si 0.796 2.229 0.694", "Si 7.061 -0.008 0.693", "Si 3.918 4.437 0.693", "Si 3.150 2.212 0.707", "Si 9.436 6.657 0.707", "Si 3.925 7.783 2.631", "Si 7.069 3.338 2.630", "Si 6.284 7.782 2.619", "Si 9.428 3.337 2.619", "Si 6.284 1.113 2.619", "Si 3.141 5.558 2.619", "Si 3.930 1.110 2.634", "Si 10.217 5.555 2.634", "Si 3.139 2.227 4.552", "Si 9.427 6.672 4.551", "Si 7.069 6.668 4.545", "Si 0.782 2.223 4.546", "Si 7.073 0.002 4.546", "Si 3.929 4.448 4.546", "Si 0.000 0.000 4.557", "Si 6.286 4.445 4.557", "Si 3.926 1.113 6.475", "Si 10.213 5.559 6.475", "Si 6.285 7.780 6.472", "Si 9.428 3.336 6.473", "Si 3.928 7.780 6.479", "Si 7.071 3.335 6.480", "Si 6.285 1.113 6.472", "Si 3.141 5.558 6.472", "Si -0.002 0.001 8.402", "Si 6.284 4.447 8.402", "Si 7.071 6.669 8.398", "Si 0.784 2.224 8.399", "Si 7.070 0.001 8.398", "Si 3.926 4.446 8.398", "Si 3.141 2.224 8.400", "Si 9.428 6.669 8.401", "Si 3.927 7.781 10.326", "Si 7.070 3.336 10.326", "Si 6.285 7.781 10.324", "Si 9.428 3.336 10.324", "Si 6.285 1.113 10.324", "Si 3.142 5.558 10.324", "Si 3.928 1.112 10.325", "Si 10.214 5.558 10.325", "Si 3.141 2.223 12.250", "Si 9.428 6.669 12.249", "Si 7.070 6.669 12.249", "Si 0.784 2.224 12.249", "Si 7.070 0.001 12.249", "Si 3.927 4.446 12.249", "Si -0.002 0.001 12.250", "Si 6.284 4.446 12.251", "Si 3.927 1.113 14.175", "Si 10.214 5.558 14.175", "Si 6.285 7.781 14.175", "Si 9.428 3.335 14.175", "Si 3.928 7.780 14.174", "Si 7.071 3.335 14.174", "Si 6.285 1.112 14.175", "Si 3.142 5.558 14.175", "Si -0.001 0.001 16.098", "Si 6.285 4.446 16.099", "Si 7.071 6.669 16.100", "Si 0.784 2.223 16.100", "Si 7.071 0.001 16.101", "Si 3.927 4.447 16.100", "Si 3.142 2.224 16.099", "Si 9.428 6.669 16.100", "Si 3.928 7.780 18.023", "Si 7.071 3.335 18.023", "Si 6.285 7.780 18.025", "Si 9.429 3.335 18.026", "Si 6.285 1.112 18.026", "Si 3.142 5.557 18.027", "Si 3.927 1.113 18.024", "Si 10.214 5.557 18.024", "Si 3.142 2.222 19.949", "Si 9.429 6.668 19.949", "Si 7.071 6.670 19.952", "Si 0.785 2.224 19.952", "Si 7.071 0.000 19.952", "Si 3.929 4.445 19.952", "Si -0.001 0.002 19.945", "Si 6.285 4.447 19.945", "Si 3.930 1.110 21.873", "Si 10.217 5.555 21.873", "Si 6.284 7.779 21.879", "Si 9.427 3.334 21.879", "Si 3.926 7.782 21.868", "Si 7.070 3.336 21.867", "Si 6.287 1.113 21.878", "Si 3.144 5.558 21.877", "Si 0.000 -0.002 23.793", "Si 6.287 4.443 23.793", "Si 7.073 6.667 23.804", "Si 0.787 2.222 23.804", "Si 7.071 0.000 23.804", "Si 3.929 4.446 23.805", "Si 3.141 2.227 23.791", "Si 9.427 6.672 23.791", "Si 3.941 7.763 25.700", "Si 7.084 3.317 25.700", "Si 6.295 7.789 25.729", "Si 9.438 3.343 25.729", "Si 6.274 1.107 25.730", "Si 3.131 5.552 25.730", "Si 3.920 1.123 25.716", "Si 10.207 5.568 25.717", "Si 3.149 2.214 27.658", "Si 9.435 6.659 27.658", "Si 7.085 6.703 27.667", "Si 0.799 2.258 27.667", "Si 7.035 -0.001 27.667", "Si 3.892 4.444 27.667", "Ge -0.014 0.020 27.631", "Ge 6.273 4.465 27.631", "Si 3.937 1.100 29.586", "Si 10.224 5.545 29.586", "Si 6.313 7.774 29.617", "Si 9.456 3.328 29.617", "Ge 3.931 7.776 29.623", "Ge 7.075 3.331 29.623", "Si 6.283 1.084 29.617", "Si 3.139 5.530 29.617", "Si -0.003 0.005 31.581", "Si 6.283 4.451 31.580", "Si 7.046 6.670 31.565", "Si 0.760 2.225 31.566", "Si 7.080 0.026 31.566", "Si 3.936 4.472 31.566", "Ge 3.138 2.232 31.533", "Ge 9.424 6.676 31.532", "Si 3.937 7.769 33.492", "Si 7.080 3.324 33.492", "Si 6.283 7.753 33.515", "Si 9.427 3.308 33.515", "Si 6.313 1.106 33.515", "Si 3.169 5.551 33.515", "Ge 3.934 1.104 33.529", "Ge 10.220 5.550 33.529", "Si 3.139 2.230 35.480", "Si 9.425 6.675 35.481", "Si 7.078 6.693 35.465", "Si 0.792 2.247 35.465", "Si 7.047 0.003 35.465", "Si 3.904 4.448 35.465", "Ge -0.004 0.006 35.440", "Ge 6.283 4.451 35.440", "Si 3.936 1.102 37.393", "Si 10.223 5.547 37.392", "Si 6.312 7.774 37.415", "Si 9.456 3.329 37.414", "Ge 3.933 7.771 37.436", "Ge 7.078 3.326 37.435", "Si 6.283 1.085 37.415", "Si 3.140 5.530 37.415", "Si -0.006 0.008 39.385", "Si 6.281 4.453 39.384", "Si 7.047 6.672 39.365", "Si 0.760 2.227 39.365", "Si 7.077 0.024 39.365", "Si 3.934 4.470 39.365", "Ge 3.139 2.228 39.342", "Ge 9.425 6.673 39.341", "Si 3.935 7.770 41.296", "Si 7.079 3.325 41.295", "Si 6.282 7.753 41.316", "Si 9.426 3.308 41.316", "Si 6.312 1.106 41.315", "Si 3.169 5.552 41.315", "Ge 3.934 1.104 41.338", "Ge 10.220 5.550 41.338", "Si 3.136 2.231 43.287", "Si 9.423 6.676 43.287", "Si 7.076 6.692 43.266", "Si 0.789 2.247 43.266", "Si 7.046 0.004 43.266", "Si 3.903 4.450 43.265", "Ge -0.005 0.005 43.245", "Ge 6.281 4.450 43.244", "Si 3.934 1.103 45.199", "Si 10.221 5.549 45.199", "Si 6.313 7.775 45.215", "Si 9.456 3.330 45.215", "Ge 3.934 7.772 45.240", "Ge 7.077 3.327 45.240", "Si 6.281 1.086 45.216", "Si 3.138 5.531 45.215", "Si -0.008 0.010 47.188", "Si 6.279 4.455 47.188", "Si 7.047 6.672 47.166", "Si 0.760 2.227 47.166", "Si 7.076 0.025 47.165", "Si 3.932 4.470 47.165", "Ge 3.139 2.228 47.151", "Ge 9.426 6.673 47.151", "Si 3.932 7.773 49.100", "Si 7.076 3.328 49.100", "Si 6.279 7.753 49.114", "Si 9.423 3.308 49.114", "Si 6.313 1.108 49.114", "Si 3.170 5.553 49.114", "Ge 3.935 1.102 49.148", "Ge 10.222 5.549 49.149", "Si 3.134 2.234 51.095", "Si 9.420 6.680 51.095", "Si 7.074 6.695 51.063", "Si 0.788 2.250 51.063", "Si 7.045 0.005 51.064", "Si 3.902 4.451 51.064", "Ge -0.003 0.003 51.057", "Ge 6.283 4.449 51.057", "Si 3.921 1.121 53.023", "Si 10.208 5.566 53.023", "Si 6.323 7.781 53.014", "Si 9.467 3.336 53.014", "Ge 3.941 7.761 53.052", "Ge 7.085 3.316 53.051", "Si 6.271 1.078 53.013", "Si 3.128 5.523 53.013"], "doped": ["Si -0.003 0.016 0.675", "Si 6.283 4.461 0.675", "Si 7.094 6.669 0.649", "Si 0.807 2.224 0.649", "Si 7.074 -0.013 0.649", "Si 3.930 4.433 0.649", "Si 3.160 2.210 0.660", "Si 9.446 6.655 0.661", "Si 3.933 7.784 2.579", "Si 7.076 3.339 2.579", "Si 6.290 7.785 2.565", "Si 9.434 3.340 2.565", "Si 6.290 1.117 2.565", "Si 3.147 5.562 2.565", "Si 3.937 1.110 2.581", "Si 10.224 5.556 2.582", "Si 3.142 2.235 4.488", "Si 9.428 6.681 4.490", "Si 7.072 6.675 4.488", "Si 0.785 2.230 4.487", "Si 7.075 0.010 4.488", "Si 3.932 4.455 4.487", "Si 0.001 0.009 4.496", "Si 6.288 4.454 4.495", "Si 3.926 1.126 6.407", "Si 10.212 5.572 6.410", "Si 6.282 7.796 6.405", "Si 9.425 3.351 6.404", "Si 3.927 7.793 6.414", "Si 7.070 3.348 6.414", "Si 6.282 1.128 6.405", "Si 3.139 5.573 6.404", "Si -0.009 0.023 8.327", "Si 6.277 4.468 8.327", "Si 7.066 6.688 8.327", "Si 0.779 2.243 8.325", "Si 7.065 0.020 8.327", "Si 3.921 4.466 8.326", "Si 3.135 2.245 8.322", "Si 9.422 6.690 8.326", "Si 3.918 7.806 10.247", "Si 7.061 3.360 10.247", "Si 6.274 7.807 10.243", "Si 9.417 3.363 10.241", "Si 6.274 1.139 10.243", "Si 3.130 5.585 10.242", "Si 3.918 1.137 10.240", "Si 10.204 5.583 10.247", "Si 3.126 2.257 12.151", "Si 9.413 6.702 12.163", "Si 7.057 6.699 12.165", "Si 0.770 2.255 12.162", "Si 7.058 0.032 12.165", "Si 3.913 4.478 12.162", "Si -0.016 0.034 12.162", "Si 6.269 4.479 12.161", "Si 3.910 1.148 14.066", "Si 10.195 5.595 14.085", "Si 6.266 7.818 14.081", "Si 9.407 3.375 14.078", "Si 3.910 7.818 14.082", "Si 7.052 3.371 14.081", "Si 6.266 1.151 14.081", "Si 3.121 5.598 14.078", "Si -0.024 0.047 15.997", "Si 6.259 4.490 15.996", "Si 7.048 6.710 16.004", "Si 0.761 2.268 15.997", "Si 7.050 0.043 16.004", "Si 3.903 4.490 15.998", "Si 3.117 2.270 15.972", "Si 9.404 6.714 16.002", "Si 3.902 7.830 17.918", "Si 7.042 3.382 17.916", "Si 6.257 7.829 17.921", "Si 9.397 3.389 17.913", "Si 6.259 1.161 17.921", "Si 3.111 5.612 17.915", "Si 3.903 1.157 17.878", "Si 10.185 5.609 17.926", "Si 3.107 2.283 19.770", "Si 9.393 6.728 19.846", "Si 7.037 6.719 19.849", "Si 0.751 2.282 19.832", "Si 7.045 0.055 19.850", "Si 3.893 4.504 19.835", "Si -0.030 0.060 19.833", "Si 6.248 4.500 19.831", "Si 3.904 1.155 21.650", "Si 10.174 5.623 21.770", "Si 6.249 7.833 21.773", "Si 9.381 3.405 21.746", "Si 3.892 7.849 21.758", "Si 7.027 3.397 21.754", "Si 6.257 1.171 21.772", "Si 3.098 5.634 21.749", "Si -0.038 0.078 23.680", "Si 6.225 4.516 23.668", "Si 7.038 6.732 23.717", "Si 0.737 2.297 23.662", "Si 7.030 0.064 23.719", "Si 3.878 4.523 23.665", "Si 3.086 2.313 23.489", "Si 9.392 6.736 23.699", "Si 3.922 7.857 25.585", "Si 7.000 3.382 25.567", "Si 6.275 7.847 25.656", "Si 9.332 3.431 25.563", "Si 6.230 1.163 25.657", "Si 3.107 5.659 25.596", "Si 3.876 1.204 25.350", "Si 10.176 5.631 25.626", "Si 2.878 2.644 26.946", "Si 9.442 6.674 27.612", "Si 7.093 6.723 27.642", "Si 0.639 2.357 27.503", "Si 7.023 0.020 27.629", "Si 3.912 4.614 27.553", "Ge 0.001 0.050 27.572", "Ge 6.288 4.468 27.571", "Si 4.223 0.713 30.233", "Si 10.241 5.549 29.548", "Si 6.371 7.523 29.773", "Si 9.485 3.329 29.566", "Ge 3.988 7.779 29.605", "Ge 7.089 3.307 29.603", "Si 6.473 1.002 29.717", "Si 3.158 5.528 29.583", "Si 0.110 -0.064 31.621", "Si 6.323 4.305 31.634", "Si 7.110 6.476 31.693", "Si 0.776 2.179 31.532", "Si 7.220 -0.064 31.649", "Si 3.987 4.446 31.542", "Ge 3.145 2.229 31.655", "Ge 9.484 6.612 31.546", "Si 4.019 7.701 33.530", "Si 7.130 3.216 33.539", "Si 6.352 7.674 33.570", "Si 9.476 3.243 33.509", "Si 6.375 1.013 33.564", "Si 3.230 5.492 33.517", "Ge 3.989 1.038 33.613", "Ge 10.282 5.481 33.541", "Si 3.185 2.175 35.542", "Si 9.485 6.598 35.502", "Si 7.144 6.623 35.509", "Si 0.842 2.187 35.467", "Si 7.101 -0.080 35.505", "Si 3.957 4.388 35.472", "Ge 0.048 -0.053 35.457", "Ge 6.333 4.388 35.459", "Si 3.986 1.042 37.434", "Si 10.277 5.480 37.409", "Si 6.363 7.716 37.441", "Si 9.504 3.268 37.417", "Ge 3.986 7.714 37.452", "Ge 7.127 3.265 37.453", "Si 6.331 1.025 37.437", "Si 3.190 5.473 37.419", "Si 0.039 -0.045 39.393", "Si 6.326 4.400 39.394", "Si 7.094 6.616 39.383", "Si 0.804 2.171 39.368", "Si 7.124 -0.030 39.380", "Si 3.982 4.419 39.370", "Ge 3.181 2.181 39.364", "Ge 9.471 6.621 39.347", "Si 3.977 7.723 41.300", "Si 7.120 3.277 41.300", "Si 6.323 7.707 41.321", "Si 9.465 3.262 41.311", "Si 6.353 1.060 41.319", "Si 3.210 5.507 41.312", "Ge 3.976 1.056 41.351", "Ge 10.263 5.500 41.340", "Si 3.172 2.192 43.286", "Si 9.460 6.636 43.281", "Si 7.115 6.652 43.265", "Si 0.827 2.207 43.259", "Si 7.084 -0.038 43.264", "Si 3.940 4.408 43.260", "Ge 0.031 -0.032 43.239", "Ge 6.317 4.412 43.240", "Si 3.967 1.069 45.193", "Si 10.254 5.514 45.189", "Si 6.344 7.742 45.205", "Si 9.487 3.297 45.201", "Ge 3.968 7.736 45.230", "Ge 7.111 3.290 45.231", "Si 6.312 1.052 45.204", "Si 3.170 5.498 45.201", "Si 0.020 -0.018 47.168", "Si 6.307 4.428 47.168", "Si 7.075 6.643 47.150", "Si 0.788 2.198 47.147", "Si 7.105 -0.003 47.149", "Si 3.962 4.442 47.147", "Ge 3.165 2.203 47.134", "Ge 9.452 6.647 47.132", "Si 3.956 7.752 49.077", "Si 7.100 3.306 49.077", "Si 6.302 7.732 49.089", "Si 9.445 3.287 49.087", "Si 6.336 1.088 49.088", "Si 3.193 5.534 49.087", "Ge 3.959 1.079 49.126", "Ge 10.246 5.525 49.124", "Si 3.153 2.220 51.062", "Si 9.440 6.665 51.061", "Si 7.096 6.678 51.033", "Si 0.809 2.233 51.032", "Si 7.065 -0.011 51.033", "Si 3.922 4.434 51.032", "Ge 0.015 -0.010 51.024", "Ge 6.302 4.435 51.024", "Si 3.937 1.111 52.986", "Si 10.224 5.556 52.986", "Si 6.337 7.773 52.973", "Si 9.481 3.328 52.973", "Ge 3.958 7.750 53.013", "Ge 7.101 3.304 53.013", "Si 6.286 1.068 52.973", "Si 3.142 5.514 52.973", "Cl 3.614 1.037 28.189"]}, "run_times": ["r²SCAN relaxation in our DFT code, 49 runs (224 to 225 atoms): 134 to 932 s each on 16 vCPUs (AMD EPYC).", "search of the dopant's sites with the learned potential PET-MAD (224 atoms): 694 s on 16 vCPUs (Intel Xeon).", "r²SCAN single point in our DFT code, 20 runs (2 to 225 atoms): 4 to 363 s each on 16 vCPUs (AMD EPYC).", "r²SCAN relaxation in our DFT code, 10 runs (225 to 449 atoms): 118 to 616 s each on 32 vCPUs (AMD EPYC).", "r²SCAN single point in our DFT code, 13 runs (224 to 449 atoms): 272 to 725 s each on 32 vCPUs (AMD EPYC, Intel Xeon).", "HSE06 single point in our DFT code, 5 runs (224 to 225 atoms): 229 to 514 s each on 60 vCPUs (AMD EPYC, Intel Xeon).", "HSE06 single point in our DFT code, 5 runs (224 to 225 atoms): 109 to 164 s each on 32 vCPUs (AMD EPYC).", "HSE06 single point in our DFT code, 3 runs (224 to 225 atoms): 2,808 to 4,841 s each on 60 vCPUs (AMD EPYC).", "r²SCAN band edges of a bulk crystal in our DFT code, 4 runs (2 to 8 atoms): 4 to 16 s each on 16 vCPUs (AMD EPYC).", "HSE06 band edges of a bulk crystal in our DFT code, 2 runs (2 to 8 atoms): 6 to 18 s each on 16 vCPUs (AMD EPYC)."]}